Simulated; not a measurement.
{"formula": "Si2(CN2)N2", "space_group": "Aea2", "property": "point defect", "of": {"defect": "interstitial Li"}, "method": {"name": "r²SCAN supercell at one k-point, searched from several starting structures in PBEsol, corrected for its size, and set against HSE06's band edges, with the energies of the states that are stable or nearly so from a larger supercell of 168 atoms", "program": "VASP 6.6.1, with our DFT code for the band edges and the permittivity, and pydefect 0.10.1 for the correction", "known_error": "This sort of defect wasn't checked systematically, but donors' levels deeper than 0.1 eV were 0.4 eV from measured ones on average, and anion vacancies' 0.6 eV; formation energies were 0.5 eV off for Schottky and Frenkel pairs, nearly all in halides, and a like calculation of neutral oxygen vacancies was 0.8 eV off; those tests had no larger supercell."}, "notes": ["Charges from +1 to −3 were calculated, in a supercell of 84 atoms whose images lie 10.9 Å apart. There, at one mean-value k-point, away from Γ, VASP relaxed 30 defect structures with PBEsol, and then, with r²SCAN, the best at each charge that the defect held. A relaxation stops, often at its first step in the second functional, once it is predicted to gain under 4 meV more in the first or 8 meV in the second, and that gain is counted. One that runs out of steps may have up to 50 meV left. The size correction (after Kumagai and Oba) uses a static permittivity of 4.9 to 8.8 by axis.", "A charge more negative than 0 would be unusual for this defect, and isn't counted. Its last electrons may be trapped on the host's atoms beside it. Whether a charge more negative than +1 is stable isn't known, since that turns on an energy that this method can't give.", "Only its likeliest places were calculated, so a lower one may have been missed. Only the nearest neighbours are listed, so longer bonds may be left out. HSE06 often makes so wide a gap too narrow, by a few tenths of an eV or, in the widest, by over 2 eV, so levels may lie further from one edge or both than is given, and one just inside the true gap may be missed. The edges' error also passes into the formation energies of charged states, and of those with a shallow or localised carrier.", "The remaining notes are on the crystal's structure and ground state.", "The gap in r²SCAN is typically 20 to 30% too narrow, by our tests."], "caution": "Some of these results are doubtful; see the notes after them.", "values": {"host_band_gap_eV": 5.77, "stable_charges": [1], "further_charges_may_be_stable": true, "transition_levels": [], "formation_energy_with_fermi_level_at_valence_band_top_eV": {"+1": -1.88}, "formation_energy_with_fermi_level_in_mid_gap_eV": 1.01, "growth_for_these_energies": {"chemical_potentials_from_elements_at_0_K_eV": {"Li": -1.95}, "in_equilibrium_with": ["the phases into which the crystal would decompose, in its place", "elemental C", "solid Si₃N₄ from the Materials Project", "solid LiSi₂N₃ from the Materials Project"]}}, "structure": {"cell": {"a": 5.469, "b": 13.925, "c": 4.85}, "sites": [["Si", "8b", 0.0971, 0.2023, 0], ["C", "4a", 0, 0, 0.0489], ["N", "8b", 0.0286, 0.0856, 0.0551], ["N", "8b", 0.1257, 0.2281, 0.6543]], "relaxed_in": "r²SCAN", "starting_structure": "a calculated one from the Materials Project"}, "ground_state": {"method": "r²SCAN", "program": "our DFT code", "energy_above_hull_meV_per_atom": 85, "magnetic_order": "none"}, "notes_on_the_results": {"notes": ["Aligned by the mean electrostatic potential, HSE06's valence-band top lies 0.60 eV below r²SCAN's, and its conduction-band bottom 0.24 eV above r²SCAN's, whose gap is 4.93 eV with the supercell's settings. Unless it is said below, a deep level stays put while those edges move, so its depth changes by that edge's shift.", "With r²SCAN, VASP also relaxed the states that are stable or nearly so in a larger supercell, of 168 atoms whose images lie 13.9 Å apart, and corrected them likewise. That changed their energies by 0.00 eV at +1, +0.03 eV at 0, −0.02 eV at −1, 0.00 eV at −2 and 0.00 eV at −3. The results include those changes, while the structures, the relaxation that follows a capture and any other state's energy are the first cell's. Counting from the valence-band top, the first cell alone gave (+1/−1) at 4.04 eV; (−1/−2) at 5.31 eV; (−2/−3) at 5.72 eV. Not all of that is settled.", "At a charge of +1, it has 4 N at 2.18 Å and 1 C at 2.65 Å. At a charge of −1, it has 4 N at 2.01 to 2.22 Å and 2 C at 2.25 to 2.33 Å, and 2 C atoms have moved 0.9 to 1.1 Å off their sites. At a charge of −2, with one unpaired electron and 82% of the atoms' spin on one C and two N, it has 2 N at 1.94 to 2.09 Å and 2 C at 2.22 to 2.27 Å, and 2 C atoms have moved 1.0 Å off their sites. At a charge of −3, it has 2 N at 1.98 to 2.10 Å and 2 C at 2.07 to 2.28 Å, and 2 C atoms have moved 1.0 Å off their sites.", "By these energies the crystal can't form from N₂ at 1000 K and 1 bar (−1.03 eV for N), so, of the growths that its competing phases allow, the one that needs the least of that gas is taken, whether or not it is the best. These energies put the crystal 82 meV per atom above its competing phases of other formulas, so it is taken as level with them, which narrows the chemical potentials' range or fixes them. From its element at 0 K, whatever else that would form, it costs 1.95 eV less.", "The following capture's numbers are only for information, and aren't settled, since the energy of one of its two charges isn't. At a charge of −1 the defect can capture a hole from the valence-band top, which frees 3.88 eV. The atoms then move, by 6.5 amu^½ Å in mass-weighted distance, and give 2.43 eV to phonons, so the emission peaks at 1.45 eV. Of that relaxation, 0.24 eV is the correction for the cell's size, mostly for the ions' polarisation beyond it. The motion and its forces are only those within the cell. By the forces that set off that motion, the phonons' mean energy is 53 meV, and so the Huang–Rhys factor is 46. That makes the band 0.84 eV wide at half its height in the cold, and 0.96 eV at 300 K. The two states' parabolas cross 0.22 eV up, which is the classical barrier to capture without light. Any error in HSE06's gap passes into these energies. This capture is at the level (0/−1), 3.88 eV above the valence-band top and 1.89 eV below the conduction-band bottom. That isn't among the levels above, since the state at a charge of 0 misses being stable by 0.15 eV where it comes nearest. In that state, with one unpaired electron and 62% of the atoms' spin on one C, it has 4 N at 2.02 to 2.35 Å.", "These numbers aren't settled, and are only for information. With the Fermi level at the valence-band top, the formation energy came out at 2.30 eV at a charge of 0, 6.18 eV at −1, 11.51 eV at −2 and 17.22 eV at −3. Counted from the valence-band top, the runs put the level (+1/−1) at 4.03 eV, the level (−1/−2) at 5.32 eV and the level (−2/−3) at 5.72 eV.", "With the Fermi level less than 1.88 eV above the valence-band top its energy is below zero, so it would form until it had pushed the Fermi level back. No growth is in equilibrium with so unstable a crystal. Its own atoms' chemical potentials are on average 0.08 eV higher than those that are used, and one element's may be several times that, which would shift the formation energies, but not the levels."]}, "run_times": {"this_property": ["Our DFT code, r²SCAN single point (14 atoms, 75 k-points): 8 s on 4 vCPUs (AMD EPYC).", "Our DFT code, HSE06 single point with band energies (14 atoms, 36 k-points, bands at 5 k-points): 26 s on 16 vCPUs (AMD EPYC).", "Our DFT code, r²SCAN single point with band energies (14 atoms, 144 k-points, bands at 4 k-points): 12 s on 4 vCPUs (AMD EPYC).", "Our DFT code, r²SCAN DFPT Γ-point phonons, permittivity and Born charges with their ground state (14 atoms, 75 k-points, 75-point k-mesh for the density and further k-points of its own for the field's response): 12 s on 16 vCPUs (AMD EPYC).", "pydefect, finite-size charge corrections, 35 runs: 1 to 4 s each on 4 vCPUs, summing to 75 s.", "Its runs, timed or not, include those on the perfect crystal, and any on an element, but not those behind its hull of competing phases."]}}